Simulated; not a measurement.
{"formula": "Ag2HgSnTeS3", "space_group": "Cm", "property": "infrared spectrum", "method": {"name": "r²SCAN+rVV10, from the harmonic vibrations at Γ and the Born charges, with the response to a field in r²SCAN", "program": "dft", "known_error": "In our tests of r²SCAN on 200 measured infrared and Raman lines of 41 crystals, half of the frequencies were within 1.6% and nine in ten within 7%, soft ones worst, but no intensity was compared with a measurement."}, "notes": ["By symmetry, the optical modes are 12A′ + 9A″, seen in both Raman and infrared spectra.", "Only a few kinds of bond are examined in naming a mode's motion, so it may also stretch others.", "The lines are at their harmonic, transverse frequencies. Stability away from Γ wasn't calculated. Intensities are areas, averaged over directions and for a mole of the formula as it's written. A relative one has the largest as 100. Brackets give the direction of the field that is absorbed. Only the main shares of the kinetic energy are given.", "The remaining notes are on the crystal's structure and ground state.", "The ground state's two gaps alone don't show whether spin–orbit coupling has inverted the bands.", "r²SCAN+rVV10 puts Cu's and Ag's filled d levels too high, so such a compound's gap is typically 0.6 to 1.1 eV too narrow, and can close."], "caution": "Some of these results are doubtful; see the notes after them.", "values": {"infrared_active_lines": 21, "strongest_line_cm-1": null}, "structure": {"cell": {"a": 8.44, "b": 8.132, "c": 7.344, "beta": 124.21}, "sites": [["Ag", "4b", 0, 0.204, 0], ["Hg", "2a", 0.4547, 0, 0.4688], ["Sn", "2a", 0.9543, 0, 0.4653], ["Te", "2a", 0.3462, 0, 0.7582], ["S", "2a", 0.8293, 0, 0.6902], ["S", "4b", 0.3541, 0.2622, 0.2224]], "relaxed_in": "r²SCAN+rVV10", "starting_structure": "a calculated one from the Open Quantum Materials Database"}, "ground_state": {"method": "r²SCAN+rVV10", "program": "dft", "energy_above_hull_meV_per_atom": 49, "magnetic_order": "none"}, "notes_on_the_results": {"notes": ["In r²SCAN+rVV10 the least direct gap is only 0.11 eV, under our limit of 0.3 eV, below which the response to a field may not be converged. So the spectrum's numbers are only as calculated, and none but the number of lines counts as a value.", "The Born charges, as means over directions and each element's atoms, are 1.19 for Ag, 2.74 for Hg, 3.14 for Sn, −1.35 for Te and −2.30 for S. A line's dipole needn't follow from the mean Born charges, since their principal values run from −2.17 to −0.56 for Te and from −3.45 to −1.26 for S.", "The lowest frequency is too near zero to tell whether the crystal would distort, since for such a vibration a real one under 20 cm⁻¹ can't be told from an imaginary one.", "The highest longitudinal wave lies at 352 cm⁻¹.", "Spin–orbit coupling may invert the bands, and these values, which leave it out, could then be far off."]}, "run_times": {"this_property": ["r²SCAN+rVV10 finite-difference Γ-point phonons with their ground state, 2 runs (8 atoms): 2.8 min (180 k-points) and 11 min (800 k-points) on 16 vCPUs (AMD EPYC).", "r²SCAN DFPT permittivity and Born charges with their ground state (8 atoms, 180 k-points, further k-points of its own for the field's response): 3.2 min on 16 vCPUs (AMD EPYC).", "Together these used 4.6 vCPU-hours."]}}